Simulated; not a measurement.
{"formula": "MoBr2Cl2", "space_group": "C2/m", "property": "effective masses", "method": {"name": "r²SCAN+U+rVV10 without spin–orbit coupling or phonons, as the bare bands' conductivity masses, averaged over each edge's carriers at 300 K", "program": "The DFT code and BoltzTraP2 26.3.1"}, "notes": ["A carrier's mass is the harmonic mean over directions.", "The distance to the next band is the least at one k-point, among the states within 0.1 eV of the edge.", "The masses are averaged over magnetic domains.", "The moments are held in their order, which a real crystal may have lost at 300 K. Another order, even of nearly the same energy, can halve or double a heavy mass.", "Values are capped at 50 mₑ. A heavier mass is only rough, and the interpolation's noise can make it far too light.", "These masses can depend strongly on the U, and with the same U two codes differed by a quarter in one of our tests. Real carriers in such a crystal may hop as small polarons, which are left out.", "The remaining notes are on the crystal's structure and ground state.", "r²SCAN+U+rVV10 can choose the wrong magnetic order, or give one to a crystal that really has none.", "With a U, an order of the d orbitals can distort a crystal far more than it really does."], "caution": "Some of these results are doubtful; see the notes after them.", "structure": {"cell": {"a": 11.422, "b": 8.09, "c": 7.485, "beta": 129.23}, "sites": [["Mo", "4i", -0.0003, 0, -0.247], ["Br", "4i", 0.208, 0, 0.2043], ["Br", "4i", 0.2022, 0, 0.6988], ["Cl", "8j", -0.0001, 0.2862, 0.2466]], "relaxed_in": "r²SCAN+U+rVV10 (U = 2.7 eV on Mo)", "starting_structure": "a calculated one from the Open Quantum Materials Database"}, "values": {"electron_mass_mₑ": 3.3, "electron_masses_by_direction_mₑ": {"along a": 1.6, "along b": 3.4, "normal to the ab plane": "over 50"}, "electron_density_of_states_mass_mₑ": 6.3, "effective_density_of_conduction_states_at_300_K_per_cm3": 4e+20, "distance_to_the_next_conduction_band_of_its_spin_eV": 0.07, "hole_mass_mₑ": 6.2, "hole_masses_by_direction_mₑ": {"at 8° from the normal to the ab plane": 3.2, "along b": 6.1, "at 8° from a": "over 50"}, "hole_density_of_states_mass_mₑ": 7.4, "effective_density_of_valence_states_at_300_K_per_cm3": 5.1e+20, "distance_to_the_next_valence_band_of_its_spin_eV": 0.1}, "ground_state": {"method": "r²SCAN+U+rVV10", "program": "dft", "energy_above_hull_meV_per_atom": 116, "magnetic_order": "antiferromagnetic"}, "notes_on_the_results": {"notes": ["Electrons: 1.65 mₑ along a, 3.39 along b and 170 normal to the ab plane, with a harmonic mean of 3.31. Their density-of-states mass, with all bands and valleys, is 6.32 mₑ. At the edge's own wavevector, the next band of its spin lies 0.13 eV higher. Among the states within 0.1 eV of the edge, that vertical distance falls to about 0.07 eV.", "Holes: 3.22 mₑ at 8° from the normal to the ab plane, 6.09 along b and 83 at 8° from a, with a harmonic mean of 6.17. Their density-of-states mass, with all bands and valleys, is 7.41 mₑ. At the edge's own wavevector, the next band of its spin lies 0.16 eV lower. Among the states within 0.1 eV of the edge, that vertical distance falls to about 0.10 eV.", "The magnetic cell is twice as large as the crystal's primitive cell. That folds the bands, so the next band can be the same one, brought from another wavevector.", "The remaining notes are on the crystal's structure and ground state.", "A U works against bonds between atoms of Mo or W, and favours moments in their place. In this crystal, atoms of Mo or W have moments, and their polyhedra share edges or faces. Not all such neighbours really bond. But if these do, their moments, their couplings and the gap may be false, and a form with shorter bonds may be more stable.", "The gap in r²SCAN+U+rVV10 may be too narrow, but a U on Mo or W can also open a gap in a crystal that is really a metal."], "on_the_method": {"known_error": "We have no test on magnets or on bands as narrow as its electrons' and holes', whose masses depend strongly on the functional and the U, and whose real carriers often hop as small polarons."}}, "run_times": {"this_property": ["r²SCAN+U+rVV10 single point with band energies, 6 runs (20 atoms, 128 k-points, spin-polarised): from 24 s (bands at 55 k-points) to 2.8 min (bands at 320 k-points) on 16 vCPUs, summing to 7.2 min.", "BoltzTraP2, band interpolation and Boltzmann transport (20 atoms, 10 bands, 589 irreducible k-points): 6 s on 4 vCPUs (AMD EPYC).", "Together these used 1.9 vCPU-hours."]}}